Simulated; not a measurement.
{"material": "ZrNi on InAs(110)", "family": "metallic compounds on III–V and II–VI semiconductors", "design": {"semiconductor": "InAs", "face": "(110)", "contact": "ZrNi"}, "name": "ZrNi on InAs(110)", "semiconductor": "InAs", "semiconductor_face": "(110)", "contact": "ZrNi", "contact_structure": "relaxed from COD 2310219", "contact_space_group": "Cmcm", "spin": "none, so any magnetic order is left out", "terminating_element": null, "segregated_element": null, "method": "Periodic cells of alternating semiconductor and contact, each with two interfaces and its own orientation of the contact, which takes the strain. The learned potential PET-MAD chose each cell's endings and arrangement. Our DFT code then relaxed all but the semiconductor's middle in r²SCAN (PAW, 480 eV). A barrier joins r²SCAN's Fermi level to the bulk's HSE06 band edges through the electrostatic potential in that middle, with spin–orbit coupling in the valence edge. It and the interface energy are means of the cell's two interfaces. The interface energy is against the bulk semiconductor and the strained contact, whose strain energy is the learned potential's, at the chemical potentials given, which are in the middle of any range that is left free, and against the pure element for any added atoms. That with no reservoir has each cell at the potentials that favour it least, of those that the two crystals allow. A relaxation has settled once its forces are under 0.12 eV/Å and the next step promises under 0.03 eV, or once they are under 0.35 eV/Å and two steps have gained under 0.03 eV.", "check_against_measurements": {"summary": "This method failed its comparison with measurements on such contacts. Against 47 published barriers of cleanly laid contacts on III–V crystals, nearly all pure metals and two on an antimony-covered face, it was 0.30 eV off (root mean square), and 0.19 eV too low on average. The difference between two contacts on one crystal was 0.22 eV off, which is worse than the 0.17 eV of predicting none, though the difference between two semiconductors under one metal did beat that. These compounds, the ordered alloys and interface energies are unchecked. So these values are this method's, and aren't known to be a real contact's.", "properties": {}}, "notes": ["arsenic's chemical potential is against its layers as r²SCAN relaxed them, which lie much further apart than in grey arsenic", "every interface is clean and at 0 K; the search lets the outer 3 to 4 Å of each crystal mix, which for a reactive metal can take up most or all of the contact, as that may be only 11 Å thick", "the search is short and can miss the lowest arrangement, and the barriers have no image lowering or band bending", "the k-mesh is shifted to leave out the zone's centre, so states at a band's very edge aren't sampled; a negative barrier means that the Fermi level lies in the band, and its size is rough", "VASP supplied the band edges' small steps from the k-mesh to the true extrema, and the spin–orbit shift"], "caution": "Some of these results are doubtful; see the notes after them.", "electron_barrier_eV": -0.41, "hole_barrier_eV": 0.66, "hse06_band_gap_eV": 0.25, "interface_energy_J_per_m2": -0.14, "interface_energy_with_no_reservoir_J_per_m2": 0.3, "values_are": "means over the cells", "cells_without_a_result": 0, "barrier_standard_error_eV": 0.08, "barrier_standard_error_is": "from the 0.14 eV by which such a contact's cells usually scatter", "chemical_potentials_against_the_elements_eV": {"In": -0.39, "As": -0.39, "Zr": -0.46, "Ni": -0.46}, "cells": [{"contact_face": "(010)", "contact_strains_percent": [7.0, -6.6], "area_angstrom2": 52.8, "formula": "As29In24Ni17Zr25", "electron_barrier_eV": -0.49, "hole_barrier_eV": 0.74, "interface_energy_J_per_m2": -0.53, "rough_electron_barriers_at_the_semiconductors_upper_and_lower_faces_from_the_field_in_its_middle_eV": [-0.41, -0.57], "depth_of_the_deepest_atom_whose_bonding_differs_from_the_bulks_angstrom": 4.0, "k_mesh": [4, 4, 1], "largest_force_eV_per_angstrom": 0.066, "relaxation_settled": true, "thickest_mixed_layer_angstrom": 3.0, "contact_atoms": 42, "contact_atoms_over_3.6_angstrom_from_the_semiconductors": 20, "structure_from_the_learned_potential": {"lattice_angstrom": [[4.319, 6.108, 0.0], [-4.319, 6.108, 0.0], [0.307, -4.67, 41.016]], "species": ["Ni", "Ni", "Ni", "Ni", "Zr", "Zr", "Zr", "Zr", "Zr", "As", "Zr", "Zr", "As", "As", "Zr", "Zr", "In", "As", "In", "As", "In", "As", "In", "In", "As", "As", "In", "In", "As", "In", "As", "In", "As", "In", "As", "In", "As", "In", "As", "In", "As", "In", "As", "In", "As", "In", "As", "In", "As", "In", "As", "In", "As", "In", "As", "As", "In", "In", "In", "In", "As", "Ni", "As", "As", "Zr", "Zr", "Zr", "As", "Zr", "As", "As", "Zr", "Zr", "Zr", "Zr", "Ni", "Ni", "Ni", "Ni", "Ni", "Ni", "Ni", "Ni", "Zr", "Zr", "Zr", "Zr", "Zr", "Zr", "Zr", "Zr", "Ni", "Ni", "Ni", "Ni"], "cartesian_positions_angstrom": [[-2.167, 6.286, -17.209], [2.138, 3.431, -17.179], [2.154, 6.313, -16.997], [2.184, 9.058, -16.948], [-0.091, 4.834, -16.75], [0.174, 10.863, -16.559], [-0.275, 7.878, -16.601], [0.22, 1.709, -16.307], [1.957, 3.967, -14.606], [-1.027, 3.522, -14.495], [-1.726, 6.204, -14.321], [1.85, 7.231, -14.329], [-0.123, 11.966, -14.09], [-0.463, 8.477, -13.799], [0.36, 1.951, -12.622], [1.246, 10.017, -12.526], [0.699, 5.188, -12.277], [2.289, 7.563, -11.612], [-1.771, 6.49, -11.281], [0.004, 10.756, -10.062], [-2.146, 9.088, -9.906], [-0.121, 4.643, -9.68], [2.048, 9.144, -9.461], [-4.226, 6.021, -7.654], [-2.17, 7.707, -7.602], [2.217, 7.521, -7.473], [-0.029, 6.167, -7.477], [-2.16, 9.162, -5.399], [0.0, 10.689, -5.399], [-2.16, 3.054, -5.399], [0.0, 4.581, -5.399], [-4.319, 6.108, -3.239], [-2.16, 7.635, -3.239], [0.0, 6.108, -3.239], [2.16, 7.635, -3.239], [2.16, 3.054, -1.08], [0.0, 10.689, -1.08], [-2.16, 3.054, -1.08], [0.0, 4.581, -1.08], [-4.319, 6.108, 1.08], [-2.16, 7.635, 1.08], [0.0, 6.108, 1.08], [2.16, 7.635, 1.08], [-2.16, 9.162, 3.239], [0.0, 10.689, 3.239], [-2.16, 3.054, 3.239], [0.0, 4.581, 3.239], [-4.319, 6.108, 5.399], [-2.16, 7.635, 5.399], [0.0, 6.108, 5.399], [2.16, 7.635, 5.399], [1.981, 9.232, 7.485], [0.005, 4.362, 7.359], [-1.969, 9.206, 7.519], [-0.01, 10.955, 7.855], [-0.011, 5.704, 9.324], [2.05, 7.439, 9.652], [-1.956, 7.599, 9.909], [-4.697, 4.446, 11.096], [0.664, 4.442, 11.519], [0.326, 1.415, 11.911], [2.405, 8.055, 12.095], [0.125, 7.674, 11.998], [-2.084, 4.267, 12.218], [-1.911, 6.551, 13.475], [2.428, 5.979, 13.525], [-0.217, 3.096, 14.129], [-1.893, 9.332, 14.303], [0.741, 9.212, 14.236], [-4.032, 6.138, 15.186], [0.262, 6.172, 15.186], [-1.86, 4.636, 16.686], [-1.874, 7.725, 16.632], [2.435, 4.621, 16.695], [2.46, 7.685, 16.642], [0.267, 3.112, 17.35], [0.315, 9.214, 17.358], [-4.028, 6.151, 17.496], [0.29, 6.172, 17.501], [-1.874, 3.115, 18.9], [-1.869, 6.149, 18.917], [-1.864, 9.211, 18.897], [2.449, 6.195, 18.924], [0.311, 4.624, 19.533], [0.279, 7.713, 19.536], [0.271, 10.736, 19.539], [0.302, 1.611, 19.502], [-1.911, 3.164, 21.654], [-1.849, 6.239, 21.685], [-1.852, 9.25, 21.806], [2.451, 6.176, 21.669], [0.294, 4.691, 22.266], [0.308, 7.755, 22.357], [0.287, 10.696, 22.321], [0.268, 1.704, 22.194]]}, "structure_relaxed_in_r2scan": {"lattice_angstrom": [[4.319, 6.108, 0.0], [-4.319, 6.108, 0.0], [0.33, -4.7, 41.061]], "species": ["Ni", "Ni", "Ni", "Ni", "Zr", "Zr", "Zr", "Zr", "Zr", "As", "Zr", "Zr", "As", "As", "Zr", "Zr", "In", "As", "In", "As", "In", "As", "In", "In", "As", "As", "In", "In", "As", "In", "As", "In", "As", "In", "As", "In", "As", "In", "As", "In", "As", "In", "As", "In", "As", "In", "As", "In", "As", "In", "As", "In", "As", "In", "As", "As", "In", "In", "In", "In", "As", "Ni", "As", "As", "Zr", "Zr", "Zr", "As", "Zr", "As", "As", "Zr", "Zr", "Zr", "Zr", "Ni", "Ni", "Ni", "Ni", "Ni", "Ni", "Ni", "Ni", "Zr", "Zr", "Zr", "Zr", "Zr", "Zr", "Zr", "Zr", "Ni", "Ni", "Ni", "Ni"], "cartesian_positions_angstrom": [[-2.214, 6.3, -17.257], [2.097, 3.456, -17.259], [2.09, 6.324, -17.048], [2.112, 9.073, -16.942], [-0.138, 4.85, -16.771], [0.116, 10.878, -16.652], [-0.362, 7.897, -16.597], [0.211, 1.717, -16.342], [1.936, 4.041, -14.639], [-1.048, 3.472, -14.555], [-1.758, 6.11, -14.317], [1.769, 7.255, -14.295], [-0.17, 11.967, -14.157], [-0.645, 8.414, -13.703], [0.494, 1.952, -12.713], [1.188, 9.961, -12.598], [0.796, 5.145, -12.221], [2.409, 7.608, -11.616], [-1.809, 6.328, -11.263], [0.032, 10.718, -10.054], [-2.181, 9.056, -9.979], [-0.078, 4.697, -9.628], [2.114, 9.149, -9.492], [-4.205, 6.008, -7.679], [-2.164, 7.719, -7.598], [2.249, 7.546, -7.464], [-0.008, 6.206, -7.464], [-2.16, 9.162, -5.399], [0.0, 10.689, -5.399], [-2.16, 3.054, -5.399], [0.0, 4.581, -5.399], [-4.319, 6.108, -3.239], [-2.16, 7.635, -3.239], [0.0, 6.108, -3.239], [2.16, 7.635, -3.239], [2.16, 3.054, -1.08], [0.0, 10.689, -1.08], [-2.16, 3.054, -1.08], [0.0, 4.581, -1.08], [-4.319, 6.108, 1.08], [-2.16, 7.635, 1.08], [0.0, 6.108, 1.08], [2.16, 7.635, 1.08], [-2.16, 9.162, 3.239], [0.0, 10.689, 3.239], [-2.16, 3.054, 3.239], [0.0, 4.581, 3.239], [-4.319, 6.108, 5.399], [-2.16, 7.635, 5.399], [0.0, 6.108, 5.399], [2.16, 7.635, 5.399], [2.045, 9.188, 7.55], [0.052, 4.335, 7.313], [-1.942, 9.166, 7.568], [0.031, 10.921, 7.908], [0.034, 5.657, 9.301], [2.063, 7.397, 9.706], [-1.971, 7.444, 9.9], [-4.714, 4.415, 11.036], [0.673, 4.328, 11.469], [0.321, 1.514, 11.861], [2.379, 8.081, 12.144], [0.068, 7.755, 11.96], [-2.115, 4.34, 12.171], [-1.946, 6.582, 13.505], [2.374, 5.973, 13.439], [-0.241, 3.21, 14.107], [-1.927, 9.379, 14.328], [0.696, 9.314, 14.195], [-4.079, 6.183, 15.154], [0.25, 6.174, 15.152], [-1.9, 4.682, 16.66], [-1.895, 7.762, 16.658], [2.419, 4.674, 16.711], [2.434, 7.758, 16.609], [0.251, 3.161, 17.348], [0.29, 9.246, 17.344], [-4.044, 6.209, 17.471], [0.28, 6.206, 17.469], [-1.889, 3.152, 18.886], [-1.884, 6.201, 18.918], [-1.883, 9.256, 18.885], [2.432, 6.229, 18.925], [0.283, 4.66, 19.512], [0.262, 7.75, 19.494], [0.262, 10.768, 19.496], [0.283, 1.648, 19.483], [-1.937, 3.157, 21.674], [-1.875, 6.248, 21.684], [-1.845, 9.251, 21.843], [2.436, 6.177, 21.658], [0.276, 4.667, 22.271], [0.3, 7.728, 22.323], [0.27, 10.742, 22.291], [0.242, 1.691, 22.213]]}}, {"contact_face": "(111)", "contact_strains_percent": [2.3, -4.0], "area_angstrom2": 105.5, "formula": "As53In50Ni38Zr44", "electron_barrier_eV": -0.37, "hole_barrier_eV": 0.62, "interface_energy_J_per_m2": -0.03, "depth_of_the_deepest_atom_whose_bonding_differs_from_the_bulks_angstrom": 4.0, "k_mesh": [4, 4, 1], "largest_force_eV_per_angstrom": 0.107, "relaxation_settled": true, "thickest_mixed_layer_angstrom": 3.3, "contact_atoms": 82, "contact_atoms_over_3.6_angstrom_from_the_semiconductors": 38, "structure_from_the_learned_potential": {"lattice_angstrom": [[8.638, 6.108, 0.0], [-8.638, 6.108, 0.0], [-4.644, -2.749, 39.627]], "species": ["Ni", "Ni", "Ni", "Ni", "Zr", "Zr", "Zr", "Zr", "Zr", "Zr", "Zr", "Ni", "As", "Ni", "Zr", "Ni", "As", "As", "Zr", "Ni", "As", "As", "Zr", "As", "Ni", "Ni", "In", "Zr", "As", "Zr", "As", "As", "In", "In", "In", "In", "In", "As", "In", "As", "In", "In", "As", "In", "As", "In", "As", "In", "As", "In", "As", "In", "As", "In", "As", "In", "As", "In", "As", "In", "As", "In", "As", "In", "As", "In", "As", "In", "As", "In", "As", "In", "As", "In", "As", "In", "As", "In", "As", "In", "As", "In", "As", "In", "As", "In", "As", "In", "As", "In", "As", "In", "As", "In", "In", "As", "As", "As", "In", "As", "In", "As", "As", "In", "In", "In", "In", "As", "As", "In", "In", "In", "In", "In", "In", "In", "In", "Zr", "As", "As", "Zr", "As", "As", "As", "Ni", "Zr", "Zr", "Zr", "Zr", "Ni", "Ni", "Zr", "Zr", "As", "As", "Ni", "As", "Ni", "Zr", "Ni", "Zr", "Ni", "Zr", "Ni", "Zr", "Zr", "Zr", "Zr", "Zr", "Ni", "Ni", "Ni", "Ni", "Ni", "Ni", "Ni", "Ni", "Zr", "Zr", "Zr", "Zr", "Zr", "Zr", "Zr", "Zr", "Ni", "Ni", "Ni", "Ni", "Ni", "Ni", "Ni", "Ni", "Zr", "Zr", "Zr", "Zr", "Zr", "Zr", "Zr", "Zr", "Ni", "Ni", "Ni", "Ni"], "cartesian_positions_angstrom": [[0.472, 6.33, -15.124], [-1.726, 1.869, -14.81], [-6.173, 4.896, -14.932], [4.661, 3.316, -14.908], [0.051, 12.088, -14.67], [-2.143, 7.478, -14.598], [2.316, 4.557, -14.543], [4.229, 9.099, -14.441], [5.167, 5.998, -14.271], [-5.632, 7.463, -14.231], [0.823, 8.952, -14.018], [-3.862, 5.439, -13.958], [0.555, 2.557, -13.94], [-1.757, 10.065, -13.898], [-1.475, 4.303, -13.661], [2.519, 6.944, -13.595], [0.071, 6.424, -12.883], [-2.476, 1.949, -12.426], [-3.74, 9.334, -12.246], [-1.137, 8.299, -12.185], [-0.382, 10.845, -12.186], [2.898, 8.644, -12.028], [-6.2, 5.115, -12.111], [3.51, 5.494, -11.972], [6.123, 5.726, -11.916], [-3.709, 3.84, -11.851], [-3.049, 6.395, -11.66], [0.043, 1.299, -11.711], [-5.881, 7.741, -11.514], [1.374, 7.058, -10.617], [0.163, 4.572, -9.912], [-4.537, 4.889, -9.825], [-1.716, 8.517, -9.764], [-2.282, 3.28, -9.689], [5.063, 4.76, -9.664], [0.89, 10.092, -9.598], [2.499, 3.316, -9.364], [2.095, 7.75, -7.887], [-0.037, 12.084, -7.684], [-2.128, 1.597, -7.627], [0.092, 5.976, -7.571], [-4.353, 6.176, -7.479], [-6.54, 7.601, -7.506], [4.237, 6.238, -7.471], [-2.099, 7.486, -7.423], [-2.16, 9.162, -5.399], [-4.319, 4.581, -5.399], [2.16, 3.054, -5.399], [0.0, 10.689, -5.399], [2.16, 9.162, -5.399], [0.0, 4.581, -5.399], [-2.16, 3.054, -5.399], [4.319, 4.581, -5.399], [-8.638, 6.108, -3.239], [-2.16, 7.635, -3.239], [4.319, 6.108, -3.239], [2.16, 1.527, -3.239], [-4.319, 6.108, -3.239], [2.16, 7.635, -3.239], [0.0, 6.108, -3.239], [-2.16, 1.527, -3.239], [2.16, 3.054, -1.08], [0.0, 10.689, -1.08], [-2.16, 3.054, -1.08], [4.319, 4.581, -1.08], [-2.16, 9.162, -1.08], [-4.319, 4.581, -1.08], [2.16, 9.162, -1.08], [0.0, 4.581, -1.08], [4.319, 6.108, 1.08], [-6.478, 7.635, 1.08], [0.0, 6.108, 1.08], [-2.16, 1.527, 1.08], [-8.638, 6.108, 1.08], [-2.16, 7.635, 1.08], [-4.319, 6.108, 1.08], [2.16, 7.635, 1.08], [-2.16, 3.054, 3.239], [4.319, 4.581, 3.239], [2.16, 9.162, 3.239], [0.0, 4.581, 3.239], [2.16, 3.054, 3.239], [0.0, 10.689, 3.239], [-2.16, 9.162, 3.239], [-4.319, 4.581, 3.239], [0.0, 6.108, 5.399], [-2.16, 1.527, 5.399], [-4.319, 6.108, 5.399], [2.16, 7.635, 5.399], [4.319, 6.108, 5.399], [-6.478, 7.635, 5.399], [0.0, 0.0, 5.399], [-2.16, 7.635, 5.399], [-2.146, 9.31, 7.382], [2.144, 9.212, 7.475], [4.29, 4.621, 7.586], [0.009, 4.508, 7.567], [-4.318, 4.537, 7.575], [2.174, 3.013, 7.593], [0.014, 10.787, 7.62], [-2.156, 2.983, 7.644], [-2.253, 7.451, 9.229], [2.027, 7.565, 9.618], [-4.417, 5.978, 9.779], [4.481, 6.031, 9.792], [-0.123, 5.914, 9.786], [0.044, 0.105, 9.869], [2.225, 1.638, 9.885], [-2.124, 1.651, 10.061], [0.984, 9.726, 11.059], [-2.214, 9.039, 11.189], [-2.131, 4.647, 11.659], [3.246, 7.84, 12.048], [2.374, 3.086, 12.154], [-5.087, 4.714, 12.402], [4.661, 4.943, 12.513], [0.985, 5.714, 12.74], [-2.197, 1.603, 13.03], [0.231, 0.438, 13.243], [-1.711, 7.273, 13.308], [-0.903, 10.233, 13.409], [-1.349, 3.714, 14.465], [1.239, 9.034, 14.559], [-5.12, 7.632, 14.561], [5.625, 5.93, 14.676], [3.313, 7.068, 14.876], [-3.303, 5.538, 14.83], [0.952, 2.445, 14.877], [-6.741, 5.47, 15.282], [-2.862, 8.07, 15.334], [7.892, 6.45, 15.434], [-0.312, 7.166, 15.581], [4.006, 4.001, 15.66], [1.504, 5.076, 15.569], [-4.708, 3.397, 15.661], [-2.613, 2.179, 15.778], [-1.863, 10.229, 15.793], [-2.431, 6.412, 17.227], [-0.784, 4.368, 17.216], [-0.219, 10.954, 17.307], [5.812, 6.123, 17.403], [1.744, 3.403, 17.418], [-5.019, 7.472, 17.373], [4.019, 7.99, 17.483], [1.59, 9.04, 17.439], [0.228, 1.256, 17.884], [2.442, 5.936, 18.039], [-4.016, 4.43, 18.05], [-1.968, 8.858, 18.086], [4.123, 3.899, 18.279], [-2.265, 2.446, 18.322], [-0.092, 7.022, 18.216], [-6.586, 5.446, 18.173], [-3.806, 7.93, 19.73], [7.028, 6.476, 19.742], [0.566, 4.896, 19.611], [2.728, 9.521, 19.733], [4.579, 7.627, 20.041], [-1.891, 6.036, 19.947], [0.196, 10.633, 19.94], [2.345, 2.978, 19.984], [-5.432, 5.915, 20.53], [5.368, 4.405, 20.523], [-1.026, 2.923, 20.509], [1.088, 7.441, 20.572], [2.944, 5.496, 20.626], [-3.533, 4.048, 20.721], [-1.408, 8.547, 20.682], [0.754, 0.916, 20.642], [3.465, 3.636, 22.379], [-3.003, 2.162, 22.477], [-0.838, 6.712, 22.462], [-7.354, 5.146, 22.393], [3.096, 9.268, 22.414], [-3.355, 7.705, 22.413], [7.427, 6.254, 22.39], [1.041, 4.801, 22.466], [1.949, 1.471, 23.064], [4.028, 6.192, 23.012], [-2.295, 4.585, 23.114], [-0.266, 9.159, 23.046], [1.538, 7.299, 23.484], [-4.888, 5.604, 23.153], [5.904, 4.088, 23.055], [-0.495, 2.575, 23.091]]}, "structure_relaxed_in_r2scan": {"lattice_angstrom": [[8.638, 6.108, 0.0], [-8.638, 6.108, 0.0], [-4.702, -2.756, 39.632]], "species": ["Ni", "Ni", "Ni", "Ni", "Zr", "Zr", "Zr", "Zr", "Zr", "Zr", "Zr", "Ni", "As", "Ni", "Zr", "Ni", "As", "As", "Zr", "Ni", "As", "As", "Zr", "As", "Ni", "Ni", "In", "Zr", "As", "Zr", "As", "As", "In", "In", "In", "In", "In", "As", "In", "As", "In", "In", "As", "In", "As", "In", "As", "In", "As", "In", "As", "In", "As", "In", "As", "In", "As", "In", "As", "In", "As", "In", "As", "In", "As", "In", "As", "In", "As", "In", "As", "In", "As", "In", "As", "In", "As", "In", "As", "In", "As", "In", "As", "In", "As", "In", "As", "In", "As", "In", "As", "In", "As", "In", "In", "As", "As", "As", "In", "As", "In", "As", "As", "In", "In", "In", "In", "As", "As", "In", "In", "In", "In", "In", "In", "In", "In", "Zr", "As", "As", "Zr", "As", "As", "As", "Ni", "Zr", "Zr", "Zr", "Zr", "Ni", "Ni", "Zr", "Zr", "As", "As", "Ni", "As", "Ni", "Zr", "Ni", "Zr", "Ni", "Zr", "Ni", "Zr", "Zr", "Zr", "Zr", "Zr", "Ni", "Ni", "Ni", "Ni", "Ni", "Ni", "Ni", "Ni", "Zr", "Zr", "Zr", "Zr", "Zr", "Zr", "Zr", "Zr", "Ni", "Ni", "Ni", "Ni", "Ni", "Ni", "Ni", "Ni", "Zr", "Zr", "Zr", "Zr", "Zr", "Zr", "Zr", "Zr", "Ni", "Ni", "Ni", "Ni"], "cartesian_positions_angstrom": [[0.477, 6.334, -15.118], [-1.762, 1.844, -14.822], [-6.179, 4.892, -14.939], [4.652, 3.284, -14.925], [0.059, 12.042, -14.705], [-2.137, 7.453, -14.614], [2.304, 4.544, -14.543], [4.22, 9.104, -14.46], [5.168, 5.982, -14.272], [-5.65, 7.444, -14.245], [0.806, 8.902, -13.996], [-3.882, 5.448, -13.965], [0.519, 2.528, -13.994], [-1.792, 10.047, -13.922], [-1.497, 4.254, -13.659], [2.54, 6.929, -13.629], [0.041, 6.369, -12.876], [-2.518, 1.917, -12.417], [-3.78, 9.316, -12.264], [-1.128, 8.302, -12.203], [-0.4, 10.805, -12.213], [2.901, 8.625, -12.032], [-6.24, 5.09, -12.144], [3.508, 5.476, -11.964], [6.079, 5.708, -11.885], [-3.699, 3.807, -11.811], [-3.056, 6.384, -11.682], [0.006, 1.253, -11.789], [-5.948, 7.728, -11.526], [1.35, 7.058, -10.675], [0.206, 4.631, -9.812], [-4.545, 4.909, -9.858], [-1.75, 8.547, -9.78], [-2.226, 3.318, -9.701], [5.036, 4.712, -9.623], [0.91, 10.021, -9.564], [2.506, 3.271, -9.394], [2.112, 7.801, -7.836], [-0.024, 12.079, -7.719], [-2.097, 1.627, -7.625], [0.116, 6.037, -7.535], [-4.335, 6.167, -7.5], [-6.524, 7.597, -7.493], [4.286, 6.281, -7.508], [-2.097, 7.499, -7.428], [-2.16, 9.162, -5.399], [-4.319, 4.581, -5.399], [2.16, 3.054, -5.399], [0.0, 10.689, -5.399], [2.16, 9.162, -5.399], [0.0, 4.581, -5.399], [-2.16, 3.054, -5.399], [4.319, 4.581, -5.399], [-8.638, 6.108, -3.239], [-2.16, 7.635, -3.239], [4.319, 6.108, -3.239], [2.16, 1.527, -3.239], [-4.319, 6.108, -3.239], [2.16, 7.635, -3.239], [0.0, 6.108, -3.239], [-2.16, 1.527, -3.239], [2.16, 3.054, -1.08], [0.0, 10.689, -1.08], [-2.16, 3.054, -1.08], [4.319, 4.581, -1.08], [-2.16, 9.162, -1.08], [-4.319, 4.581, -1.08], [2.16, 9.162, -1.08], [0.0, 4.581, -1.08], [4.319, 6.108, 1.08], [-6.478, 7.635, 1.08], [0.0, 6.108, 1.08], [-2.16, 1.527, 1.08], [-8.638, 6.108, 1.08], [-2.16, 7.635, 1.08], [-4.319, 6.108, 1.08], [2.16, 7.635, 1.08], [-2.16, 3.054, 3.239], [4.319, 4.581, 3.239], [2.16, 9.162, 3.239], [0.0, 4.581, 3.239], [2.16, 3.054, 3.239], [0.0, 10.689, 3.239], [-2.16, 9.162, 3.239], [-4.319, 4.581, 3.239], [0.0, 6.108, 5.399], [-2.16, 1.527, 5.399], [-4.319, 6.108, 5.399], [2.16, 7.635, 5.399], [4.319, 6.108, 5.399], [-6.478, 7.635, 5.399], [0.0, 0.0, 5.399], [-2.16, 7.635, 5.399], [-2.136, 9.289, 7.414], [2.153, 9.193, 7.502], [4.304, 4.615, 7.562], [0.012, 4.52, 7.546], [-4.314, 4.538, 7.551], [2.179, 3.016, 7.601], [0.024, 10.779, 7.596], [-2.142, 2.984, 7.653], [-2.25, 7.436, 9.262], [2.026, 7.566, 9.648], [-4.428, 5.947, 9.799], [4.48, 6.023, 9.795], [-0.111, 5.894, 9.81], [0.042, 0.126, 9.834], [2.239, 1.646, 9.873], [-2.122, 1.667, 10.026], [1.049, 9.784, 11.075], [-2.178, 9.056, 11.195], [-2.149, 4.649, 11.665], [3.302, 7.836, 12.06], [2.41, 3.098, 12.159], [-5.078, 4.714, 12.424], [4.676, 4.957, 12.49], [1.041, 5.758, 12.758], [-2.146, 1.662, 13.066], [0.229, 0.395, 13.272], [-1.631, 7.253, 13.303], [-0.848, 10.172, 13.456], [-1.329, 3.692, 14.596], [1.283, 9.009, 14.622], [-5.085, 7.591, 14.604], [5.635, 5.958, 14.642], [3.347, 7.077, 14.923], [-3.283, 5.546, 14.827], [0.999, 2.438, 14.866], [-6.791, 5.506, 15.352], [-2.764, 8.085, 15.327], [7.871, 6.482, 15.496], [-0.24, 7.107, 15.617], [4.06, 3.977, 15.678], [1.568, 5.041, 15.568], [-4.711, 3.445, 15.661], [-2.665, 2.159, 15.809], [-1.839, 10.277, 15.808], [-2.434, 6.417, 17.252], [-0.753, 4.371, 17.26], [-0.22, 10.97, 17.351], [5.768, 6.107, 17.408], [1.767, 3.358, 17.416], [-4.977, 7.471, 17.392], [4.012, 8.007, 17.489], [1.578, 9.064, 17.469], [0.212, 1.256, 17.88], [2.433, 5.935, 18.039], [-4.043, 4.448, 18.06], [-1.988, 8.864, 18.077], [4.135, 3.905, 18.286], [-2.269, 2.449, 18.309], [-0.098, 7.027, 18.242], [-6.573, 5.484, 18.189], [-3.822, 7.961, 19.76], [7.037, 6.464, 19.698], [0.554, 4.925, 19.661], [2.723, 9.522, 19.749], [4.58, 7.621, 20.032], [-1.899, 6.042, 19.951], [0.202, 10.625, 19.956], [2.329, 2.959, 19.962], [-5.431, 5.911, 20.558], [5.368, 4.406, 20.518], [-1.064, 2.919, 20.51], [1.097, 7.443, 20.59], [2.947, 5.466, 20.599], [-3.533, 4.038, 20.708], [-1.418, 8.544, 20.674], [0.736, 0.912, 20.635], [3.446, 3.591, 22.324], [-3.059, 2.152, 22.486], [-0.848, 6.7, 22.46], [-7.384, 5.158, 22.393], [3.065, 9.263, 22.416], [-3.371, 7.687, 22.414], [7.382, 6.258, 22.371], [1.012, 4.776, 22.439], [1.891, 1.477, 23.075], [3.959, 6.177, 22.986], [-2.351, 4.578, 23.122], [-0.318, 9.161, 23.042], [1.47, 7.312, 23.513], [-4.939, 5.613, 23.188], [5.856, 4.093, 23.05], [-0.566, 2.576, 23.098]]}}, {"contact_face": "(010)", "contact_strains_percent": [2.4, -2.4], "area_angstrom2": 105.5, "formula": "As55In53Ni47Zr50", "electron_barrier_eV": -0.37, "hole_barrier_eV": 0.62, "interface_energy_J_per_m2": 0.15, "rough_electron_barriers_at_the_semiconductors_upper_and_lower_faces_from_the_field_in_its_middle_eV": [-0.46, -0.28], "k_mesh": [4, 2, 1], "largest_force_eV_per_angstrom": 0.04, "relaxation_settled": true, "thickest_mixed_layer_angstrom": 2.2, "contact_atoms": 97, "contact_atoms_over_3.6_angstrom_from_the_semiconductors": 60, "structure_from_the_learned_potential": {"lattice_angstrom": [[-8.638, 0.0, 0.0], [-4.319, -12.216, 0.0], [2.79, 0.409, 43.5]], "species": ["Zr", "Zr", "Zr", "Zr", "Zr", "Zr", "Zr", "Zr", "Ni", "Ni", "Ni", "Ni", "Ni", "Ni", "Ni", "Ni", "Ni", "Ni", "Ni", "As", "Ni", "Ni", "Ni", "Ni", "Zr", "Zr", "Zr", "Zr", "Zr", "Zr", "Zr", "Zr", "As", "As", "As", "As", "As", "In", "In", "In", "As", "As", "In", "In", "In", "As", "As", "In", "As", "In", "In", "In", "As", "As", "In", "As", "As", "In", "In", "In", "As", "In", "As", "In", "As", "In", "As", "In", "As", "In", "As", "In", "As", "In", "As", "In", "As", "In", "As", "In", "As", "In", "As", "In", "As", "In", "As", "In", "As", "In", "As", "In", "As", "In", "As", "In", "As", "In", "As", "In", "As", "In", "As", "In", "As", "In", "As", "In", "As", "As", "In", "In", "As", "In", "As", "As", "In", "In", "In", "As", "In", "In", "As", "As", "As", "As", "As", "In", "In", "Zr", "In", "In", "Zr", "In", "In", "As", "In", "As", "As", "As", "As", "Zr", "Zr", "Zr", "Zr", "Zr", "Zr", "Zr", "Zr", "Ni", "Ni", "Ni", "Ni", "Ni", "Ni", "Ni", "Ni", "Ni", "Ni", "Ni", "Ni", "Ni", "Ni", "Ni", "Ni", "Zr", "Zr", "Zr", "Zr", "Zr", "Zr", "Zr", "Zr", "Zr", "Zr", "Zr", "Zr", "Zr", "Zr", "Zr", "Zr", "Ni", "Ni", "Ni", "Ni", "Ni", "Ni", "Ni", "Ni", "Ni", "Ni", "Ni", "Ni", "Ni", "Ni", "Ni", "Ni", "Zr", "Zr", "Zr", "Zr", "Zr", "Zr", "Zr", "Zr"], "cartesian_positions_angstrom": [[-5.993, -11.692, -17.801], [-10.784, -10.223, -17.784], [-9.074, -2.71, -17.738], [-4.191, -4.181, -17.734], [-8.093, -5.693, -17.732], [-5.367, -1.086, -17.714], [-3.258, -7.192, -17.657], [-7.017, -8.718, -17.619], [-6.66, -3.52, -17.111], [-7.881, -0.234, -17.098], [-2.869, -1.839, -17.088], [-9.453, -7.935, -17.082], [-4.605, -9.555, -17.061], [-5.675, -6.375, -17.053], [-8.358, -11.01, -17.061], [-1.808, -4.944, -17.003], [-4.722, -2.753, -15.802], [-10.327, -11.675, -15.744], [-11.331, -8.761, -15.703], [-1.059, -1.035, -15.692], [-7.613, -7.033, -15.623], [-3.782, -5.617, -15.57], [-8.466, -4.352, -15.518], [-6.49, -10.312, -15.49], [-7.068, -1.856, -14.982], [-5.159, -7.955, -14.845], [-9.002, -9.563, -14.795], [-2.316, -3.459, -14.72], [-3.628, -0.4, -14.677], [-10.027, -6.491, -14.684], [-4.029, -10.92, -14.586], [-6.099, -4.926, -14.477], [-4.685, -2.735, -13.502], [-10.391, -11.992, -13.437], [-7.605, -7.582, -13.381], [-11.414, -8.624, -13.382], [-1.052, -1.014, -13.231], [-8.453, -3.594, -12.991], [-6.519, -10.19, -12.751], [-4.293, -6.427, -12.249], [-2.118, -4.716, -12.037], [-6.541, -4.754, -11.543], [-12.421, -11.27, -11.424], [-8.684, -6.294, -11.276], [-8.913, -11.244, -11.263], [-8.616, -1.36, -9.891], [-4.277, -1.361, -9.862], [-2.14, -2.965, -9.849], [-4.288, -7.65, -9.826], [-6.426, -9.25, -9.797], [-6.44, -2.868, -9.692], [-10.859, -9.407, -9.676], [-8.694, -7.907, -9.327], [-2.179, -4.514, -7.655], [-4.32, -6.118, -7.61], [-6.455, -4.523, -7.595], [-6.452, -10.708, -7.589], [-0.027, -0.061, -7.557], [-4.285, -0.031, -7.549], [-8.642, -6.012, -7.466], [-10.814, -10.799, -7.455], [-6.478, -3.054, -5.399], [-8.638, -7.635, -5.399], [-2.16, -3.054, -5.399], [-4.319, -7.635, -5.399], [-6.478, -9.162, -5.399], [-4.319, -1.527, -5.399], [-10.797, -9.162, -5.399], [-8.638, -1.527, -5.399], [-4.319, 0.0, -3.239], [-6.478, -4.581, -3.239], [0.0, 0.0, -3.239], [-2.16, -4.581, -3.239], [-4.319, -6.108, -3.239], [-6.478, -10.689, -3.239], [-8.638, -6.108, -3.239], [-10.797, -10.689, -3.239], [-6.478, -9.162, -1.08], [-4.319, -1.527, -1.08], [-10.797, -9.162, -1.08], [-8.638, -1.527, -1.08], [-2.16, -3.054, -1.08], [-4.319, -7.635, -1.08], [-6.478, -3.054, -1.08], [-8.638, -7.635, -1.08], [-4.319, -6.108, 1.08], [-6.478, -10.689, 1.08], [-8.638, -6.108, 1.08], [-10.797, -10.689, 1.08], [-8.638, 0.0, 1.08], [-2.16, -4.581, 1.08], [-4.319, 0.0, 1.08], [-6.478, -4.581, 1.08], [-2.16, -3.054, 3.239], [-4.319, -7.635, 3.239], [-6.478, -3.054, 3.239], [-8.638, -7.635, 3.239], [-10.797, -9.162, 3.239], [-8.638, -1.527, 3.239], [-6.478, -9.162, 3.239], [-4.319, -1.527, 3.239], [-8.638, 0.0, 5.399], [-2.16, -4.581, 5.399], [-4.319, 0.0, 5.399], [-6.478, -4.581, 5.399], [-8.638, -6.108, 5.399], [-10.797, -10.689, 5.399], [-4.319, -6.108, 5.399], [-6.478, -10.689, 5.399], [-4.29, -1.631, 7.432], [-6.49, -3.058, 7.511], [-6.498, -9.094, 7.526], [-8.642, -1.536, 7.555], [-10.794, -9.174, 7.569], [-4.307, -7.636, 7.606], [-8.674, -7.604, 7.61], [-2.138, -3.138, 7.623], [-8.652, -12.182, 9.381], [-4.275, -11.986, 9.508], [-6.466, -4.645, 9.61], [-8.744, -5.99, 9.7], [-4.306, -6.224, 9.845], [-10.693, -10.57, 9.833], [-6.491, -10.541, 9.849], [-2.282, -4.487, 9.935], [-9.05, -1.653, 11.376], [-4.303, -1.598, 11.533], [-6.611, -3.036, 11.683], [-8.952, -9.717, 11.868], [-6.716, -11.984, 12.1], [-8.915, -6.834, 12.451], [-4.22, -7.548, 12.454], [-2.289, -3.308, 12.464], [-5.098, -0.104, 13.819], [-7.776, -4.378, 13.876], [-2.498, -5.785, 13.955], [-8.805, -1.358, 13.972], [-6.578, -7.221, 14.08], [-10.608, -9.43, 14.115], [-5.521, -10.786, 14.137], [-4.066, -2.878, 14.403], [-7.967, -9.863, 15.453], [-4.189, -8.349, 15.472], [-9.032, -6.8, 15.668], [-5.26, -5.271, 15.732], [-11.795, -11.405, 15.742], [-1.555, -3.742, 15.773], [-2.63, -0.691, 15.776], [-6.328, -2.197, 15.83], [-2.85, -6.101, 16.361], [-6.606, -7.668, 16.404], [-10.374, -9.064, 16.413], [-7.705, -4.443, 16.465], [-5.592, -10.514, 16.462], [-9.35, -12.074, 16.483], [-8.802, -1.518, 16.534], [-3.91, -3.022, 16.701], [-4.726, -6.829, 17.876], [-8.498, -8.364, 17.888], [-3.667, -9.806, 17.893], [-9.598, -5.31, 17.924], [-7.458, -11.3, 17.923], [-6.912, -0.675, 18.009], [-5.828, -3.773, 18.036], [-2.044, -2.203, 18.065], [-10.938, -7.569, 18.503], [-7.168, -6.057, 18.516], [-9.88, -10.59, 18.537], [-6.08, -9.068, 18.543], [-5.03, -12.123, 18.56], [-8.257, -2.995, 18.608], [-3.377, -4.565, 18.614], [-4.473, -1.408, 18.634], [-3.654, -9.833, 20.756], [-8.528, -8.322, 20.756], [-4.74, -6.801, 20.769], [-2.029, -2.208, 20.846], [-6.906, -0.688, 20.82], [-7.446, -11.368, 20.786], [-9.594, -5.276, 20.798], [-5.82, -3.748, 20.814], [-5.016, -12.12, 21.355], [-9.877, -10.614, 21.344], [-6.09, -9.076, 21.348], [-3.38, -4.516, 21.383], [-8.237, -2.984, 21.39], [-4.468, -1.451, 21.39], [-10.952, -7.546, 21.348], [-7.176, -6.052, 21.345], [-11.78, -11.334, 22.97], [-7.992, -9.841, 22.962], [-4.207, -8.309, 23.002], [-1.48, -3.75, 23.006], [-6.339, -2.256, 23.03], [-2.584, -0.667, 23.025], [-9.07, -6.809, 23.008], [-5.284, -5.288, 22.973], [-8.754, -1.431, 23.593], [-9.365, -12.142, 23.582], [-5.564, -10.591, 23.54], [-2.853, -6.034, 23.588], [-7.702, -4.526, 23.571], [-3.901, -2.989, 23.586], [-10.431, -9.078, 23.554], [-6.638, -7.557, 23.559]]}, "structure_relaxed_in_r2scan": {"lattice_angstrom": [[-8.638, 0.0, 0.0], [-4.319, -12.216, 0.0], [2.801, 0.426, 43.521]], "species": ["Zr", "Zr", "Zr", "Zr", "Zr", "Zr", "Zr", "Zr", "Ni", "Ni", "Ni", "Ni", "Ni", "Ni", "Ni", "Ni", "Ni", "Ni", "Ni", "As", "Ni", "Ni", "Ni", "Ni", "Zr", "Zr", "Zr", "Zr", "Zr", "Zr", "Zr", "Zr", "As", "As", "As", "As", "As", "In", "In", "In", "As", "As", "In", "In", "In", "As", "As", "In", "As", "In", "In", "In", "As", "As", "In", "As", "As", "In", "In", "In", "As", "In", "As", "In", "As", "In", "As", "In", "As", "In", "As", "In", "As", "In", "As", "In", "As", "In", "As", "In", "As", "In", "As", "In", "As", "In", "As", "In", "As", "In", "As", "In", "As", "In", "As", "In", "As", "In", "As", "In", "As", "In", "As", "In", "As", "In", "As", "In", "As", "As", "In", "In", "As", "In", "As", "As", "In", "In", "In", "As", "In", "In", "As", "As", "As", "As", "As", "In", "In", "Zr", "In", "In", "Zr", "In", "In", "As", "In", "As", "As", "As", "As", "Zr", "Zr", "Zr", "Zr", "Zr", "Zr", "Zr", "Zr", "Ni", "Ni", "Ni", "Ni", "Ni", "Ni", "Ni", "Ni", "Ni", "Ni", "Ni", "Ni", "Ni", "Ni", "Ni", "Ni", "Zr", "Zr", "Zr", "Zr", "Zr", "Zr", "Zr", "Zr", "Zr", "Zr", "Zr", "Zr", "Zr", "Zr", "Zr", "Zr", "Ni", "Ni", "Ni", "Ni", "Ni", "Ni", "Ni", "Ni", "Ni", "Ni", "Ni", "Ni", "Ni", "Ni", "Ni", "Ni", "Zr", "Zr", "Zr", "Zr", "Zr", "Zr", "Zr", "Zr"], "cartesian_positions_angstrom": [[-6.007, -11.653, -17.819], [-10.79, -10.18, -17.772], [-9.113, -2.729, -17.734], [-4.256, -4.192, -17.735], [-8.13, -5.686, -17.697], [-5.384, -1.085, -17.722], [-3.274, -7.176, -17.625], [-7.021, -8.686, -17.621], [-6.714, -3.492, -17.153], [-7.876, -0.179, -17.127], [-2.896, -1.85, -17.135], [-9.458, -7.917, -17.076], [-4.609, -9.542, -17.071], [-5.693, -6.356, -17.069], [-8.361, -10.986, -17.113], [-1.867, -4.921, -17.043], [-4.752, -2.75, -15.814], [-10.316, -11.621, -15.753], [-11.336, -8.76, -15.676], [-1.074, -1.003, -15.709], [-7.611, -7.006, -15.589], [-3.796, -5.575, -15.513], [-8.57, -4.294, -15.523], [-6.482, -10.36, -15.49], [-7.107, -1.784, -15.019], [-5.167, -7.937, -14.866], [-8.968, -9.509, -14.859], [-2.374, -3.42, -14.676], [-3.666, -0.418, -14.819], [-10.105, -6.5, -14.702], [-4.013, -10.916, -14.586], [-6.15, -4.845, -14.591], [-4.755, -2.703, -13.488], [-10.329, -11.943, -13.444], [-7.582, -7.615, -13.359], [-11.431, -8.663, -13.322], [-0.994, -1.074, -13.217], [-8.435, -3.609, -13.014], [-6.536, -10.195, -12.788], [-4.237, -6.338, -12.397], [-2.053, -4.71, -11.963], [-6.521, -4.749, -11.566], [-12.464, -11.275, -11.399], [-8.633, -6.32, -11.261], [-8.889, -11.22, -11.243], [-8.604, -1.378, -9.87], [-4.255, -1.358, -9.86], [-2.127, -2.964, -9.8], [-4.25, -7.574, -9.895], [-6.359, -9.229, -9.841], [-6.419, -2.869, -9.704], [-10.876, -9.379, -9.757], [-8.666, -7.948, -9.32], [-2.169, -4.532, -7.624], [-4.314, -6.133, -7.629], [-6.442, -4.523, -7.594], [-6.434, -10.687, -7.588], [-0.008, -0.05, -7.559], [-4.279, -0.018, -7.563], [-8.623, -6.025, -7.489], [-10.811, -10.757, -7.483], [-6.478, -3.054, -5.399], [-8.638, -7.635, -5.399], [-2.16, -3.054, -5.399], [-4.319, -7.635, -5.399], [-6.478, -9.162, -5.399], [-4.319, -1.527, -5.399], [-10.797, -9.162, -5.399], [-8.638, -1.527, -5.399], [-4.319, 0.0, -3.239], [-6.478, -4.581, -3.239], [0.0, 0.0, -3.239], [-2.16, -4.581, -3.239], [-4.319, -6.108, -3.239], [-6.478, -10.689, -3.239], [-8.638, -6.108, -3.239], [-10.797, -10.689, -3.239], [-6.478, -9.162, -1.08], [-4.319, -1.527, -1.08], [-10.797, -9.162, -1.08], [-8.638, -1.527, -1.08], [-2.16, -3.054, -1.08], [-4.319, -7.635, -1.08], [-6.478, -3.054, -1.08], [-8.638, -7.635, -1.08], [-4.319, -6.108, 1.08], [-6.478, -10.689, 1.08], [-8.638, -6.108, 1.08], [-10.797, -10.689, 1.08], [-8.638, 0.0, 1.08], [-2.16, -4.581, 1.08], [-4.319, 0.0, 1.08], [-6.478, -4.581, 1.08], [-2.16, -3.054, 3.239], [-4.319, -7.635, 3.239], [-6.478, -3.054, 3.239], [-8.638, -7.635, 3.239], [-10.797, -9.162, 3.239], [-8.638, -1.527, 3.239], [-6.478, -9.162, 3.239], [-4.319, -1.527, 3.239], [-8.638, 0.0, 5.399], [-2.16, -4.581, 5.399], [-4.319, 0.0, 5.399], [-6.478, -4.581, 5.399], [-8.638, -6.108, 5.399], [-10.797, -10.689, 5.399], [-4.319, -6.108, 5.399], [-6.478, -10.689, 5.399], [-4.283, -1.622, 7.432], [-6.479, -3.069, 7.539], [-6.489, -9.114, 7.55], [-8.637, -1.538, 7.552], [-10.783, -9.183, 7.59], [-4.3, -7.645, 7.59], [-8.661, -7.609, 7.592], [-2.136, -3.141, 7.644], [-8.636, -12.167, 9.394], [-4.267, -11.952, 9.501], [-6.421, -4.673, 9.624], [-8.703, -5.987, 9.693], [-4.279, -6.281, 9.872], [-10.675, -10.559, 9.853], [-6.479, -10.545, 9.835], [-2.268, -4.536, 9.912], [-9.064, -1.626, 11.338], [-4.308, -1.637, 11.499], [-6.667, -2.997, 11.659], [-8.979, -9.735, 11.971], [-6.814, -11.971, 12.144], [-8.836, -6.828, 12.433], [-4.124, -7.606, 12.494], [-2.269, -3.282, 12.408], [-5.134, -0.081, 13.798], [-7.807, -4.356, 13.833], [-2.414, -5.777, 13.96], [-8.818, -1.383, 13.952], [-6.507, -7.203, 14.099], [-10.779, -9.473, 14.083], [-5.553, -10.851, 14.162], [-4.055, -2.881, 14.374], [-7.982, -9.874, 15.583], [-4.19, -8.344, 15.61], [-8.99, -6.776, 15.716], [-5.283, -5.263, 15.769], [-11.85, -11.421, 15.745], [-1.543, -3.726, 15.77], [-2.653, -0.707, 15.77], [-6.295, -2.2, 15.823], [-2.858, -6.091, 16.346], [-6.612, -7.685, 16.408], [-10.345, -9.036, 16.358], [-7.708, -4.423, 16.442], [-5.61, -10.511, 16.475], [-9.358, -12.043, 16.471], [-8.785, -1.539, 16.528], [-3.904, -3.027, 16.671], [-4.728, -6.83, 17.91], [-8.505, -8.347, 17.921], [-3.67, -9.798, 17.907], [-9.593, -5.288, 17.94], [-7.472, -11.311, 17.955], [-6.907, -0.685, 18.002], [-5.827, -3.763, 18.041], [-2.029, -2.226, 18.072], [-10.93, -7.553, 18.495], [-7.16, -6.045, 18.527], [-9.904, -10.578, 18.52], [-6.099, -9.08, 18.553], [-5.049, -12.14, 18.551], [-8.249, -2.999, 18.607], [-3.381, -4.555, 18.602], [-4.462, -1.406, 18.613], [-3.66, -9.826, 20.766], [-8.536, -8.306, 20.767], [-4.743, -6.781, 20.798], [-2.035, -2.192, 20.838], [-6.905, -0.668, 20.81], [-7.466, -11.364, 20.794], [-9.604, -5.262, 20.807], [-5.834, -3.727, 20.82], [-5.021, -12.105, 21.351], [-9.888, -10.587, 21.346], [-6.096, -9.058, 21.361], [-3.394, -4.499, 21.386], [-8.247, -2.968, 21.393], [-4.478, -1.436, 21.384], [-10.955, -7.536, 21.356], [-7.186, -6.039, 21.353], [-11.784, -11.305, 22.981], [-8.0, -9.82, 22.975], [-4.203, -8.308, 23.02], [-1.495, -3.72, 23.013], [-6.348, -2.244, 23.037], [-2.586, -0.669, 23.03], [-9.073, -6.798, 23.025], [-5.298, -5.26, 22.996], [-8.747, -1.405, 23.595], [-9.371, -12.127, 23.595], [-5.582, -10.584, 23.541], [-2.858, -6.016, 23.598], [-7.734, -4.516, 23.581], [-3.922, -2.973, 23.58], [-10.418, -9.053, 23.569], [-6.631, -7.534, 23.575]]}}], "notes_on_the_results": {"notes": ["in cell 1 the two interfaces together are rich in the semiconductor's anions, as the search could choose among a face's endings and add atoms; a real contact with fewer to draw on could have another barrier", "at electron barriers under 0.11 eV the Fermi level is inside r²SCAN's own conduction band, whose electrons may hold the barrier up", "in all of its cells the two crystals have mixed, so the interface isn't abrupt: the barrier there is that of the mixed layer found, and not of the contact's own crystal and face, and the interface energy includes the heat of that reaction, as far as this thin cell and short search let it go", "the search could add or remove atoms at the chemical potentials given, as if from a reservoir, and the interface energy includes what that gained; had the two crystals been their only source, with pure elements left over, the same cells would give 0.30 J/m², or less if those elements reacted in turn"]}, "run_times": ["structure search with the learned potential PET-MAD, 6 runs (95 to 206 atoms): 780 to 1,580 s each on 16 vCPUs (AMD EPYC).", "r²SCAN relaxation in our DFT code (95 atoms): 840 s on 16 vCPUs (Intel Xeon).", "r²SCAN single point in our DFT code (95 atoms): 495 s on 16 vCPUs (AMD EPYC).", "r²SCAN relaxation in our DFT code, 2 runs (185 to 205 atoms): 175 to 381 s each on 60 vCPUs (AMD EPYC).", "r²SCAN single point in our DFT code, 2 runs (185 to 205 atoms): 240 to 335 s each on 60 vCPUs (Intel Xeon)."]}